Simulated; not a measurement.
{"material": "amorphous B₁O₁.₂₉N₀.₁₄ on monolayer MoSe₂", "family": "amorphous insulators on monolayer channels", "design": {"channel": "MoSe2", "host": "B", "guest": null, "share": 0.4, "nitrogen": 0.1}, "what": "one periodic stack of amorphous B₁O₁.₂₉N₀.₁₄ and monolayer MoSe₂, with two interfaces", "formula": "Mo12B66H8N10O88Se24", "method": "A stack is periodic, with one perfect trigonal prismatic sheet of 12 formula units between the two faces of a film of the insulator. The film was melted and quenched alone by the learned potential PET-MAD, with every mass set to 25 u, and four hydrogens on each face, which extra anions balance (two H₂O in an oxide). Restraints kept it within 21 Å, the anions apart, and each hydrogen on an anion near its face. That potential, with D3's dispersion, laid the sheet on the film and set the stack's height. Then r²SCAN+rVV10 relaxed its atoms for up to about eight steps at Γ, and r²SCAN at one other k-point lined up the sheet and the film's middle by the potentials at their atoms. The insulator's edges are medians over 6 cells of the glass alone, which PET-MAD quenched and r²SCAN relaxed. They are from PBE0 with 1/ε∞ of exact exchange, in one snapshot of PET-MAD's zero-point and 300 K vibrations. The sheet is cut from the 2H crystal, as r²SCAN+rVV10 relaxes that. Its edges are the free sheet's in HSE06, each moved as spin–orbit coupling moves r²SCAN's. The code is our DFT code, but for the crystal, the spin–orbit shifts and the glass's ε∞, which are VASP's. VASP is version 6.6.1, in our patched build r9 for the channel, and its unpatched build for the permittivity. Stacks and cells of the glass are tested by their structures, with limits of our own, and those that fail are left out of the means. A stack fails if its film flew apart in the melt, if its film is polarised, if it holds a molecule of N₂, or if it partly crystallised. A cell of the glass fails for either of the last two reasons, and also counts as partly crystallised if neighbouring cations' bond-order vectors q₆ overlap by over 0.5 on average. One with a bond between two anions is also run in r²SCAN on 2×2×2 k-points, and fails unless it has a gap of at least 0.5 eV there. Any that fail several tests are counted under only one. The method's own check against measurements was made without these tests. A film counts as polarised if its ions' formal charges, such as −2 for O, add up to a dipole of over 15 e Å, or if its potential varies by over 1 eV with depth. That potential is r²SCAN's at the atoms, less the bulk glass's, averaged over each of six layers 3 Å deep, and without the part that the two surfaces share in the median of this design's films. In 1 of the 6 cells of the glass that count, the relaxation stopped with a force of over 0.1 eV/Å left. The largest is 0.14 eV/Å.", "check_against_measurements": {"summary": "This method failed its check, against 20 barriers for holes by photoemission on MoS₂ and WS₂ of one or more layers. A change of insulator was 1.31 eV off (root mean square), where 0.5 was allowed and predicting no change gives 1.28. The values were 1.0 eV off, and the worst, one each of TiO₂ and ZnO, 2.5 eV. Three changes of channel on silica were 0.95 eV off, against 0.57. Six conduction edges by internal photoemission were from 0.4 eV too low to 1.4 eV too high. These figures are from before hydrogen was tethered to the anions in the melt. The channel's gap, which the barrier for electrons subtracts, is unchecked, as are the density, the permittivity and the bonds.", "properties": {}}, "caveats": ["A stack has a gap if r²SCAN gives it over 0.3 eV at its one k-point. The others are averaged in, and the mean is unsound if they are the majority.", "By our own rule, a cell is partly crystallised if its cations' strongest Bragg peak is over half a perfect crystal's. Glassy ones have 0.15 to 0.4 of it, and some lie between.", "The hybrid's gaps of these glasses can miss those of real films by about 2 eV either way. Silica's is 9.9 eV against a measured 8.9 (Afanas'ev and Stesmans, 2000).", "The quick quench leaves defects in some films, such as molecules of water, or silicon with under four anions."], "caution": "Some of these results are doubtful; see the notes after them.", "this_stack": {"electron_barrier_ev": 3.081, "hole_barrier_ev": 4.445, "r2scan_gap_at_one_k_point_ev": 2.005}, "mean_of_all_stacks": {"electron_barrier_ev": 3.299, "hole_barrier_ev": 4.225, "percent_with_a_gap": 100.0}, "stacks_in_the_mean": "8 of 16", "partly_crystallised": false, "strongest_bragg_peak_of_the_cations": 0.184, "closest_pair_across_without_hydrogen": {"atoms": "Se–O", "angstrom": 3.21}, "hydrogens_on_no_anion": 0, "oxygens_with_two_or_more_hydrogens": 0, "quench_ps": 15.0, "structure_from_learned_potential": {"lattice_angstrom": [[11.46, 0.0, 0.0], [-5.73, 9.924, 0.0], [0.0, 0.0, 28.052]], "sites_fractional": [["Mo", 0.1619, 0.6644, 0.0615], ["Se", 0.8267, 0.33, 0.0029], ["Se", 0.8286, 0.3311, 0.1212], ["Mo", 0.3282, 0.9969, 0.0622], ["Se", 0.9945, 0.6635, 0.0029], ["Se", 0.995, 0.6642, 0.1205], ["Mo", 0.1614, 0.1639, 0.0618], ["Se", 0.8278, 0.8317, 0.0031], ["Se", 0.8277, 0.8305, 0.1208], ["Mo", 0.3276, 0.496, 0.0613], ["Se", 0.9945, 0.164, 0.0028], ["Se", 0.9949, 0.1649, 0.1206], ["Mo", 0.4947, 0.8303, 0.0618], ["Se", 0.1611, 0.4971, 0.0023], ["Se", 0.1617, 0.4977, 0.1199], ["Mo", 0.4941, 0.3296, 0.0625], ["Se", 0.162, 0.9973, 0.0028], ["Se", 0.1608, 0.997, 0.1205], ["Mo", 0.6614, 0.6635, 0.0617], ["Se", 0.3285, 0.3294, 0.0027], ["Se", 0.3269, 0.3305, 0.121], ["Mo", 0.8282, 0.9981, 0.062], ["Se", 0.4949, 0.6638, 0.0026], ["Se", 0.4935, 0.662, 0.1201], ["Mo", 0.6614, 0.1647, 0.0626], ["Se", 0.3291, 0.831, 0.0027], ["Se", 0.3281, 0.8295, 0.121], ["Mo", 0.8277, 0.4965, 0.062], ["Se", 0.4945, 0.1638, 0.004], ["Se", 0.4941, 0.1635, 0.1217], ["Mo", 0.9946, 0.8307, 0.0617], ["Se", 0.6604, 0.4958, 0.0033], ["Se", 0.6614, 0.4974, 0.1211], ["Mo", 0.9939, 0.3306, 0.0616], ["Se", 0.6617, 0.999, 0.0034], ["Se", 0.6606, 0.9967, 0.1206], ["O", 0.395, 0.8369, 0.56], ["B", 0.0352, 0.4311, 0.3737], ["O", 0.4693, 0.9599, 0.6309], ["B", 0.004, 0.8861, 0.706], ["O", 0.162, 0.294, 0.8473], ["O", 0.5178, 0.5451, 0.7934], ["O", 0.1966, 0.085, 0.2363], ["B", 0.2521, 0.029, 0.6158], ["B", 0.3561, 0.4679, 0.2707], ["B", 0.0632, 0.71, 0.5271], ["O", 0.2864, 0.9524, 0.5877], ["O", 0.0834, 0.9635, 0.5265], ["O", 0.9793, 0.3693, 0.66], ["O", 0.9575, 0.4115, 0.7781], ["B", 0.6384, 0.6047, 0.5882], ["O", 0.7717, 0.6461, 0.5943], ["B", 0.0961, 0.1069, 0.2527], ["B", 0.4379, 0.0039, 0.3641], ["O", 0.041, 0.0843, 0.8082], ["B", 0.0677, 0.7218, 0.2615], ["O", 0.9362, 0.5799, 0.7321], ["B", 0.2922, 0.8017, 0.7361], ["O", 0.5103, 0.1105, 0.7806], ["B", 0.501, 0.7465, 0.4932], ["B", 0.6262, 0.4621, 0.5241], ["O", 0.3401, 0.6791, 0.3089], ["N", 0.5494, 0.994, 0.8454], ["B", 0.5088, 0.421, 0.3178], ["B", 0.4742, 0.0382, 0.8759], ["B", 0.5824, 0.8931, 0.2502], ["N", 0.3445, 0.1489, 0.7415], ["O", 0.9344, 0.2352, 0.2881], ["O", 0.9726, 0.6853, 0.2967], ["O", 0.8361, 0.9614, 0.7633], ["B", 0.3293, 0.4381, 0.4311], ["B", 0.0205, 0.0097, 0.4107], ["B", 0.1466, 0.7241, 0.4004], ["O", 0.0842, 0.7613, 0.3712], ["O", 0.9717, 0.6618, 0.5638], ["O", 0.7061, 0.9118, 0.8332], ["B", 0.8368, 0.6066, 0.5624], ["O", 0.8683, 0.4161, 0.2446], ["B", 0.4672, 0.1497, 0.2495], ["O", 0.7076, 0.4119, 0.3838], ["O", 0.9303, 0.454, 0.3828], ["B", 0.7302, 0.5262, 0.3601], ["B", 0.0193, 0.8765, 0.487], ["O", 0.284, 0.0442, 0.6629], ["B", 0.9116, 0.3231, 0.8158], ["O", 0.7908, 0.1902, 0.7031], ["O", 0.2673, 0.4487, 0.3079], ["O", 0.1995, 0.3983, 0.6837], ["O", 0.7376, 0.4625, 0.8817], ["O", 0.0132, 0.9161, 0.7541], ["B", 0.0032, 0.4851, 0.2408], ["B", 0.2635, 0.4635, 0.5781], ["B", 0.61, 0.9175, 0.861], ["O", 0.9422, 0.2229, 0.82], ["O", 0.3643, 0.0266, 0.2448], ["O", 0.395, 0.0947, 0.3585], ["O", 0.0685, 0.411, 0.2353], ["O", 0.2235, 0.3101, 0.4265], ["B", 0.1384, 0.2871, 0.558], ["B", 0.2936, 0.3271, 0.8427], ["O", 0.8333, 0.6946, 0.9032], ["O", 0.6281, 0.9669, 0.6842], ["O", 0.5558, 0.035, 0.3867], ["O", 0.169, 0.7033, 0.7209], ["B", 0.2271, 0.9852, 0.2435], ["O", 0.6355, 0.5211, 0.3302], ["B", 0.0475, 0.1994, 0.8245], ["N", 0.368, 0.7034, 0.4911], ["N", 0.4542, 0.7461, 0.6586], ["O", 0.037, 0.3249, 0.3938], ["O", 0.565, 0.2619, 0.2541], ["O", 0.039, 0.9315, 0.441], ["B", 0.9662, 0.6968, 0.3448], ["B", 0.6962, 0.065, 0.7168], ["O", 0.4526, 0.4544, 0.4423], ["O", 0.0132, 0.9775, 0.3626], ["N", 0.2123, 0.6879, 0.4271], ["N", 0.6291, 0.792, 0.4934], ["O", 0.1406, 0.3613, 0.6002], ["B", 0.5746, 0.0433, 0.7974], ["B", 0.4056, 0.8153, 0.3158], ["B", 0.1136, 0.0661, 0.5546], ["B", 0.7487, 0.804, 0.4948], ["N", 0.9875, 0.1826, 0.6616], ["O", 0.9993, 0.0147, 0.2816], ["O", 0.3421, 0.5126, 0.227], ["O", 0.5854, 0.6633, 0.6168], ["O", 0.5749, 0.8498, 0.9033], ["O", 0.4597, 0.4462, 0.277], ["N", 0.3399, 0.3661, 0.7435], ["O", 0.3887, 0.4435, 0.8638], ["B", 0.961, 0.9864, 0.7759], ["O", 0.0097, 0.1206, 0.4229], ["B", 0.427, 0.219, 0.3765], ["O", 0.4406, 0.2407, 0.4244], ["O", 0.3407, 0.9557, 0.8845], ["O", 0.521, 0.8964, 0.2916], ["O", 0.8598, 0.8109, 0.4977], ["B", 0.7977, 0.4344, 0.8454], ["O", 0.8307, 0.5107, 0.805], ["B", 0.6803, 0.1421, 0.3777], ["B", 0.0305, 0.2851, 0.2545], ["O", 0.3587, 0.8763, 0.3459], ["O", 0.7613, 0.5088, 0.5291], ["B", 0.3057, 0.7477, 0.5276], ["N", 0.1852, 0.1796, 0.6907], ["O", 0.101, 0.2241, 0.2384], ["B", 0.2705, 0.1219, 0.6975], ["O", 0.4491, 0.6009, 0.7223], ["O", 0.5374, 0.1646, 0.8949], ["O", 0.2475, 0.3955, 0.5354], ["B", 0.3433, 0.2547, 0.7689], ["B", 0.0455, 0.6927, 0.715], ["O", 0.069, 0.1588, 0.5464], ["B", 0.2412, 0.3191, 0.7049], ["O", 0.5585, 0.3668, 0.4905], ["B", 0.39, 0.0582, 0.7576], ["N", 0.6681, 0.0297, 0.7676], ["B", 0.9021, 0.2369, 0.6747], ["O", 0.3364, 0.2515, 0.8176], ["O", 0.538, 0.7887, 0.2192], ["O", 0.983, 0.9638, 0.6738], ["B", 0.2451, 0.5507, 0.3214], ["O", 0.139, 0.8522, 0.2464], ["O", 0.3149, 0.5478, 0.4235], ["O", 0.1718, 0.6899, 0.5316], ["B", 0.0457, 0.1034, 0.6744], ["O", 0.7456, 0.2415, 0.4109], ["O", 0.3099, 0.9235, 0.749], ["O", 0.6233, 0.5889, 0.8683], ["B", 0.5099, 0.5224, 0.8412], ["B", 0.3799, 0.9143, 0.5941], ["B", 0.2924, 0.6416, 0.4456], ["B", 0.4322, 0.5048, 0.7545], ["O", 0.1919, 0.0938, 0.595], ["B", 0.4811, 0.3528, 0.4519], ["O", 0.7397, 0.1596, 0.3339], ["O", 0.0833, 0.6244, 0.239], ["B", 0.0826, 0.3332, 0.6544], ["B", 0.7384, 0.9689, 0.7889], ["B", 0.5191, 0.8932, 0.6565], ["B", 0.7308, 0.5809, 0.8836], ["O", 0.0488, 0.7694, 0.4879], ["B", 0.0907, 0.2541, 0.414], ["O", 0.8468, 0.6455, 0.3674], ["B", 0.4671, 0.6612, 0.6234], ["B", 0.8401, 0.1397, 0.3176], ["O", 0.8528, 0.0365, 0.3365], ["B", 0.9108, 0.5004, 0.7705], ["O", 0.3933, 0.7711, 0.7394], ["B", 0.7983, 0.3701, 0.3939], ["O", 0.0275, 0.7868, 0.6911], ["O", 0.3577, 0.5784, 0.595], ["O", 0.43, 0.3102, 0.3444], ["O", 0.5632, 0.5108, 0.5538], ["O", 0.6983, 0.0108, 0.2394], ["B", 0.955, 0.0113, 0.3272], ["O", 0.127, 0.5225, 0.3425], ["B", 0.4284, 0.7014, 0.7079], ["O", 0.8267, 0.3312, 0.8494], ["H", 0.7328, 0.0045, 0.2088], ["H", 0.2515, 0.4984, 0.2232], ["H", 0.4619, 0.7016, 0.2275], ["H", 0.82, 0.4638, 0.2492], ["H", 0.6324, 0.2152, 0.8881], ["H", 0.3052, 0.9999, 0.904], ["H", 0.6226, 0.8014, 0.9084], ["H", 0.9029, 0.6815, 0.917]]}, "structure_after_r2scan": {"lattice_angstrom": [[11.46, 0.0, 0.0], [-5.73, 9.924, 0.0], [0.0, 0.0, 28.052]], "sites_fractional": [["Mo", 0.1276, 0.6036, 0.0657], ["Se", 0.7925, 0.2694, 0.0061], ["Se", 0.7937, 0.2701, 0.1251], ["Mo", 0.2932, 0.936, 0.0663], ["Se", 0.9605, 0.603, 0.0069], ["Se", 0.9596, 0.603, 0.1245], ["Mo", 0.127, 0.1039, 0.0657], ["Se", 0.7927, 0.7706, 0.0063], ["Se", 0.7928, 0.7702, 0.1249], ["Mo", 0.294, 0.4367, 0.0652], ["Se", 0.9599, 0.1033, 0.0062], ["Se", 0.9593, 0.1032, 0.1246], ["Mo", 0.4603, 0.7702, 0.0657], ["Se", 0.1268, 0.4369, 0.0061], ["Se", 0.1271, 0.4361, 0.1241], ["Mo", 0.4595, 0.2701, 0.0659], ["Se", 0.1271, 0.9367, 0.0066], ["Se", 0.1261, 0.9367, 0.1248], ["Mo", 0.6268, 0.6035, 0.0654], ["Se", 0.2935, 0.2697, 0.0062], ["Se", 0.2933, 0.2709, 0.1251], ["Mo", 0.7928, 0.9368, 0.0655], ["Se", 0.4606, 0.6041, 0.006], ["Se", 0.4604, 0.6029, 0.1245], ["Mo", 0.6266, 0.1039, 0.0658], ["Se", 0.2939, 0.7705, 0.0066], ["Se", 0.2938, 0.7692, 0.1255], ["Mo", 0.7926, 0.4357, 0.0656], ["Se", 0.4585, 0.1025, 0.0071], ["Se", 0.4601, 0.1038, 0.1254], ["Mo", 0.9593, 0.7702, 0.0656], ["Se", 0.6261, 0.4361, 0.0063], ["Se", 0.6268, 0.437, 0.125], ["Mo", 0.9594, 0.2699, 0.0653], ["Se", 0.6261, 0.9376, 0.0064], ["Se", 0.6269, 0.9372, 0.1249], ["O", 0.4072, 0.8675, 0.5413], ["B", 0.9972, 0.4479, 0.3807], ["O", 0.4846, 0.9519, 0.6171], ["B", 0.0615, 0.8993, 0.7034], ["O", 0.2266, 0.3107, 0.8466], ["O", 0.5717, 0.5667, 0.7934], ["O", 0.1413, 0.0927, 0.2313], ["B", 0.288, 0.0523, 0.6133], ["B", 0.3081, 0.4674, 0.27], ["B", 0.0655, 0.7309, 0.5202], ["O", 0.3036, 0.9687, 0.5822], ["O", 0.0683, 0.9826, 0.5383], ["O", 0.022, 0.3693, 0.6578], ["O", 0.9929, 0.4079, 0.7732], ["B", 0.6357, 0.6044, 0.5902], ["O", 0.7706, 0.6488, 0.588], ["B", 0.0565, 0.1272, 0.254], ["B", 0.3832, 0.0063, 0.3602], ["O", 0.1078, 0.1062, 0.8043], ["B", 0.0228, 0.7357, 0.267], ["O", 0.9729, 0.5798, 0.7291], ["B", 0.3306, 0.8154, 0.7429], ["O", 0.554, 0.1119, 0.7824], ["B", 0.4925, 0.7526, 0.4814], ["B", 0.6002, 0.4692, 0.5208], ["O", 0.2892, 0.6758, 0.3104], ["N", 0.6187, 0.0033, 0.8427], ["B", 0.4635, 0.4229, 0.3161], ["B", 0.5352, 0.0283, 0.8763], ["B", 0.5517, 0.8702, 0.2579], ["N", 0.4083, 0.172, 0.7386], ["O", 0.8766, 0.2435, 0.2828], ["O", 0.9382, 0.6962, 0.3055], ["O", 0.9151, 0.014, 0.7527], ["B", 0.3151, 0.4586, 0.4223], ["B", 0.01, 0.055, 0.4211], ["B", 0.1072, 0.7317, 0.4043], ["O", 0.0296, 0.7679, 0.3834], ["O", 0.9576, 0.6543, 0.5492], ["O", 0.7879, 0.9431, 0.8229], ["B", 0.8247, 0.6121, 0.5508], ["O", 0.8242, 0.435, 0.2425], ["B", 0.4118, 0.15, 0.2526], ["O", 0.6605, 0.4107, 0.3808], ["O", 0.8863, 0.4645, 0.3859], ["B", 0.6826, 0.5283, 0.3597], ["B", 0.0229, 0.9153, 0.4934], ["O", 0.3356, 0.0666, 0.6589], ["B", 0.9626, 0.3305, 0.8138], ["O", 0.8232, 0.16, 0.6837], ["O", 0.2207, 0.4466, 0.3078], ["O", 0.2436, 0.4117, 0.687], ["O", 0.7906, 0.4695, 0.8816], ["O", 0.0676, 0.9321, 0.751], ["B", 0.9599, 0.5029, 0.2418], ["B", 0.3022, 0.5174, 0.577], ["B", 0.6906, 0.9342, 0.8541], ["O", 0.0071, 0.2415, 0.8192], ["O", 0.3059, 0.0306, 0.2453], ["O", 0.337, 0.0949, 0.3563], ["O", 0.025, 0.4286, 0.2365], ["O", 0.2028, 0.3342, 0.4256], ["B", 0.2034, 0.3419, 0.5536], ["B", 0.3583, 0.3432, 0.8423], ["O", 0.8942, 0.7014, 0.9039], ["O", 0.5928, 0.0155, 0.6897], ["O", 0.501, 0.0413, 0.3835], ["O", 0.2066, 0.7109, 0.7309], ["B", 0.1699, 0.9934, 0.2427], ["O", 0.5911, 0.5235, 0.3282], ["B", 0.1128, 0.2187, 0.8229], ["N", 0.3627, 0.7246, 0.4756], ["N", 0.4952, 0.7787, 0.6661], ["O", 0.0142, 0.3677, 0.4118], ["O", 0.512, 0.258, 0.2612], ["O", 0.0477, 0.9914, 0.4515], ["B", 0.9203, 0.7031, 0.3527], ["B", 0.7171, 0.0775, 0.711], ["O", 0.4361, 0.4686, 0.4329], ["O", 0.9983, 0.0209, 0.3732], ["N", 0.1781, 0.6839, 0.4211], ["N", 0.6152, 0.7792, 0.4869], ["O", 0.212, 0.3943, 0.6008], ["B", 0.6281, 0.0516, 0.7952], ["B", 0.3541, 0.8126, 0.3137], ["B", 0.15, 0.1033, 0.5564], ["B", 0.7418, 0.8104, 0.492], ["N", 0.0483, 0.1933, 0.6545], ["O", 0.9862, 0.0519, 0.2919], ["O", 0.2937, 0.5144, 0.227], ["O", 0.5911, 0.6595, 0.6238], ["O", 0.6646, 0.8602, 0.8947], ["O", 0.4129, 0.4468, 0.2756], ["N", 0.3962, 0.3858, 0.7434], ["O", 0.4539, 0.457, 0.8646], ["B", 0.0278, 0.0163, 0.77], ["O", 0.9837, 0.1566, 0.4336], ["B", 0.3781, 0.2208, 0.3751], ["O", 0.4015, 0.2431, 0.4229], ["O", 0.4011, 0.9381, 0.8799], ["O", 0.4702, 0.8894, 0.2892], ["O", 0.8582, 0.8318, 0.4987], ["B", 0.8476, 0.4389, 0.8449], ["O", 0.8748, 0.5125, 0.8037], ["B", 0.6287, 0.1413, 0.3732], ["B", 0.9817, 0.2989, 0.2528], ["O", 0.3064, 0.8796, 0.3409], ["O", 0.7371, 0.524, 0.5166], ["B", 0.3081, 0.7725, 0.5137], ["N", 0.2412, 0.198, 0.6913], ["O", 0.0528, 0.2381, 0.2374], ["B", 0.3293, 0.1436, 0.6958], ["O", 0.4929, 0.6232, 0.7249], ["O", 0.5897, 0.1432, 0.903], ["O", 0.2767, 0.4667, 0.5305], ["B", 0.4059, 0.2757, 0.7672], ["B", 0.0856, 0.6972, 0.7171], ["O", 0.1544, 0.2188, 0.5372], ["B", 0.2936, 0.3364, 0.7062], ["O", 0.5179, 0.3737, 0.4892], ["B", 0.4397, 0.0721, 0.7571], ["N", 0.7252, 0.0532, 0.7617], ["B", 0.9486, 0.2306, 0.6659], ["O", 0.4017, 0.2703, 0.8158], ["O", 0.5167, 0.7643, 0.2287], ["O", 0.0499, 0.9789, 0.6694], ["B", 0.1958, 0.5463, 0.3221], ["O", 0.0772, 0.8642, 0.2507], ["O", 0.3074, 0.5695, 0.4089], ["O", 0.1753, 0.7124, 0.5238], ["B", 0.1076, 0.1183, 0.6706], ["O", 0.7042, 0.2415, 0.4055], ["O", 0.3461, 0.9397, 0.7486], ["O", 0.689, 0.607, 0.8657], ["B", 0.5714, 0.5405, 0.8407], ["B", 0.3961, 0.9275, 0.5819], ["B", 0.278, 0.6561, 0.4336], ["B", 0.4836, 0.5258, 0.7553], ["O", 0.2342, 0.1263, 0.5947], ["B", 0.4508, 0.3611, 0.4479], ["O", 0.6813, 0.1474, 0.3292], ["O", 0.041, 0.6417, 0.2434], ["B", 0.1334, 0.3448, 0.6556], ["B", 0.8119, 0.0063, 0.7796], ["B", 0.5238, 0.9158, 0.6573], ["B", 0.79, 0.5912, 0.8832], ["O", 0.0656, 0.8183, 0.4878], ["B", 0.0669, 0.2882, 0.423], ["O", 0.7944, 0.6488, 0.371], ["B", 0.4904, 0.6889, 0.6285], ["B", 0.7979, 0.152, 0.3163], ["O", 0.8432, 0.0854, 0.3451], ["B", 0.9491, 0.4995, 0.7676], ["O", 0.4325, 0.7862, 0.7486], ["B", 0.7536, 0.3726, 0.3922], ["O", 0.074, 0.7915, 0.6907], ["O", 0.3858, 0.6371, 0.5951], ["O", 0.3838, 0.3149, 0.3439], ["O", 0.5479, 0.5076, 0.5584], ["O", 0.6832, 0.9744, 0.2565], ["B", 0.9426, 0.0559, 0.3369], ["O", 0.0742, 0.5115, 0.3419], ["B", 0.4744, 0.7279, 0.7149], ["O", 0.8825, 0.34, 0.849], ["H", 0.733, 0.9568, 0.2327], ["H", 0.2045, 0.5041, 0.2235], ["H", 0.4262, 0.6863, 0.2296], ["H", 0.7774, 0.4848, 0.2445], ["H", 0.6843, 0.2022, 0.897], ["H", 0.3563, 0.9693, 0.9011], ["H", 0.7154, 0.8136, 0.896], ["H", 0.9583, 0.6815, 0.9187]]}, "definitions": "The barrier for holes is the channel's valence edge less the insulator's, and that for electrons is the insulator's conduction edge less the channel's. By our own rule, the glass's valence edge passes over one filled level for every 20 anions, which in oxides usually puts it 0.2 to 0.7 eV under the highest, and with nitrogen can put it further. Its conduction edge passes over up to as many empty levels that are spread over fewer than ten atoms.", "notes_on_the_results": {"caveats": ["The barriers rest on the dipoles of the film's faces, which the potential and the assumed amount of hydrogen set, and the standard errors leave that out. The potential feels no long-range field, and nothing keeps a film unpolarised. So a stack's barriers are for the film's middle, between faces whose own can differ by up to 1 eV in the stacks that count. An insulator that is grown on a sheet may meet it quite differently, and its screening of the sheet's gap isn't included."]}, "run_times": ["r²SCAN and HSE06 on the channel in our DFT code, 2 runs (3 to 12 atoms): 10 to 58 s each on 16 vCPUs (AMD EPYC).", "melt, quench and vibrations of the glass with PET-MAD, 6 runs (136 atoms): 3,116 to 3,662 s each on 4 vCPUs (AMD EPYC).", "r²SCAN relaxation of the glass in our DFT code, 6 runs (136 atoms): 267 to 614 s each on 16 vCPUs (AMD EPYC).", "levels of the glass in our DFT code, once with HSE06 and twice with dielectric-dependent PBE0, 6 runs (136 atoms): 263 to 459 s each on 16 vCPUs (AMD EPYC, Intel Xeon).", "melt and quench of the film with PET-MAD, 16 runs (172 atoms): 2,435 to 3,441 s each on 4 vCPUs (AMD EPYC).", "relaxation of the sheet on the film with PET-MAD and D3, 16 runs (208 atoms): 508 to 1,264 s each on 4 vCPUs (AMD EPYC).", "r²SCAN+rVV10 relaxation of the stack in our DFT code, 16 runs (208 atoms): 75 to 207 s each on 16 vCPUs (AMD EPYC, Intel Xeon)."]}